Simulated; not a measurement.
{"property": "adsorption energy", "adsorbate": "BCl3", "adsorbate_name": "boron trichloride", "adsorbate_formula": "BCl3", "surface": "Ru(0001), with a quarter layer of O in hcp hollows (2×2)", "series": ["Adsorption of chlorinating gases on Ru(0001), with a quarter layer of O in hcp hollows (2×2), changing the gas", "Adsorption of compounds of B on Ru(0001), with a quarter layer of O in hcp hollows (2×2), changing the ligands", "Adsorption of the compounds MCl3 on Ru(0001), with a quarter layer of O in hcp hollows (2×2), changing the central atom M", "Adsorption of BCl3 on metals with adsorbed O, changing the metal, with its usual cover of O", "Adsorption of BCl3 on the metals, nitrides and oxides that meet in selective deposition, changing the surface", "Adsorption of BCl3 on Ru(0001), changing how the surface is ended"], "definition": "The energy of the slab with one adsorbate, less those of the relaxed clean slab and the free adsorbate, so that a negative one means binding. It has no zero-point, thermal or spin–orbit term.", "method": "Plane-wave PAW DFT, with a dipole correction and Gaussian smearing of 0.2 eV, extrapolated to none. r²SCAN+rVV10 relaxed the slabs at a cutoff of 570 eV with a shifted 2×2 mesh, and their energies are single points with a shifted 3×3 mesh. rev-vdW-DF2 and vdW-DF2 each relaxed the lowest structure and its references again, with no search of its own (so a looser form may be lower in it) and with the slab scaled to its own lattice, at 510 eV (570 for vdW-DF2). The free adsorbate is in a box, at Γ with 0.01 eV of smearing. The DFT code's cutoffs are the middle of a smooth edge, and its single points have its search for lower electronic states. The slab's runs have no spin.", "slab": "The slab was cut from the bulk crystal, with 4 atomic layers. The lowest 2 are held at the bulk's places. Its cell has 64 Ru and 4 O, and one adsorbate on one side, which is 0.99 per nm².", "search": "The learned potential PET-MAD with D3 and another learned potential proposed poses from 208 starts and 48 further moves. DFT took a few steps in 17 trials, and went on to relax 3. The search was for the whole molecule, and didn't look for its reactions, whose products may lie much lower. Starts were put in contact, so a barrier may lie between the gas and a structure here.", "known_errors": "This sort of face wasn't checked against measurements. On others r²SCAN+rVV10 mostly bound small adsorbates too strongly, with mean errors of 23% for atoms, radicals and CO on bare metals, 31% for other molecules there and 41% on bare conducting compounds. Against the RPA on its own structures, on Cu, Ru, Mo and TiN, r²SCAN+rVV10 bound molecules more strongly by 0.42 eV on average (44%, in 38 cases), and atoms and radicals by 0.45 eV (12%, in 17). rev-vdW-DF2 did so by 21% and 13%. In 70 random cases, two searches that were at least as thorough as this one differed by over 0.05 eV in five (by up to 1.2 eV, or about 50%), and in a sixth only one of them found a minimum with the molecule whole. So a lower structure is missed in a few per cent or more. In 25 cases, 1.3 to 2 times the area moved the energy by 0.02 eV on average (1%), and 0.19 at most. On ten metallic faces two more held layers moved CO's and O's energies by 0.06 eV on average (2%), and by 0.13 at most.", "adsorption_energy_eV": {"r²SCAN+rVV10": -1.09, "rev-vdW-DF2": -0.88, "vdW-DF2": -0.08}, "agreement": "The 3 functionals agree on the sign. They span 1.01 eV, or 93% of r²SCAN+rVV10's value.", "lower_product_from_another_start": {"about": "So in r²SCAN+rVV10 the whole adsorbate is at best metastable. The barrier to this wasn't calculated and may be high, and other products may lie lower.", "binding": "It is split into BCl2 (bonded to the surface's O and Ru) and Cl (bonded to the surface's Ru). Within the adsorbate 1 B–Cl bond opened. Within the slab 2 Ru–O bonds opened.", "energy_from_the_same_zero_eV": {"r²SCAN+rVV10": -2.85, "rev-vdW-DF2": -2.58, "vdW-DF2": -2.14}}, "in_r²SCAN+rVV10": {"geometry": {"about": "A bond here is a distance within 0.4 Å of the sum of two covalent radii, or 0.3 Å with H.", "binding": "Its B is bonded to 1 Ru of the surface; 1 of its Cl is bonded to 1 Ru of the surface; 1 of its Cl is bonded to 2 Ru of the surface.", "bonds_to_the_surface": {"adsorbate B (which had bonds to 3 Cl) to surface Ru (which had 1 O among its neighbours)": {"ang": [2.17], "bond_index_ICOBI": [0.64]}, "adsorbate Cl (which had bonds to 1 B) to surface Ru": {"ang": [2.52], "bond_index_ICOBI": [0.28]}, "adsorbate Cl (which had bonds to 1 B) to surface Ru (which had 1 O among its neighbours)": {"ang": [2.52, 2.66], "bond_index_ICOBI": [0.21, 0.15]}}, "height_of_its_lowest_B_over_the_outermost_O_ang": 1.0, "its_most_changed_bonds_free_and_adsorbed_ang": {"B–Cl": [[1.739, 1.986], [1.739, 1.922], [1.739, 1.787]]}, "angles_free_and_adsorbed_deg": {"at its bonded B": [[120.0, 120.0, 120.0], [105.6, 107.4, 112.8]]}, "largest_move_in_the_slab_but_for_H_ang": {"O": 0.14}, "shortest_distance_to_its_periodic_images_ang": 7.71}, "parts_of_the_energy_eV": {"straining_the_slab": 0.21, "straining_the_adsorbate": 2.08, "joining_the_two_in_those_shapes": -3.38}, "rVV10's_term_within_the_whole_eV": -0.59, "bader_charges_e": {"net_on_the_adsorbate's_atoms": -0.4, "at_its_closest_bonds_before_and_after": {"adsorbate B (which had bonds to 3 Cl)": [2.12, 1.44], "surface Ru": [-0.01, 0.1], "adsorbate Cl (which had bonds to 1 B)": [-0.71, -0.6], "surface Ru (which had 1 O among its neighbours)": [0.24, 0.17]}}, "dipole_of_the_free_adsorbate_debye": 0.0, "work_function_clean_and_covered_eV": [5.29, 5.43], "d_band_centre_of_the_clean_site_from_the_fermi_level_eV": {"Ru": -1.81}, "vibrations": {"about": "Harmonic and unscaled. The slab is fixed but for atoms bonded to the adsorbate (unless 6.5 or more times as heavy as their partner), so some modes are partly the slab's. The zero-point change is with all of it fixed. The adsorbed list has only modes with over 12% of their kinetic energy on the adsorbate. Modes against the surface are rough, and those under 100 cm⁻¹ aren't listed.", "free_per_cm": [956, 953, 471, 455, 254, 254], "adsorbed_per_cm": [759, 508, 445, 305, 233, 229, 225, 211, 208, 196, 184, 168, 166, 150, 126], "change_of_zero_point_energy_on_adsorption_eV": -0.01}, "structure": {"about": "In Å, from the slab's nearest atom, with z along the outward normal.", "cell_ang": [[10.788, 0.0, 0.0], [-5.394, 9.343, 0.0], [0.0, 0.0, 28.0]], "adsorbate": ["B 0.64 0.00 2.07", "Cl 2.27 -1.14 2.18", "Cl 1.19 1.81 2.37", "Cl -0.46 -0.61 3.34"], "nearest_atoms_of_the_slab": ["Ru 0.00 0.00 0.00", "Ru 1.29 2.36 -0.09", "Ru 2.63 -0.01 -0.05", "O -1.51 0.89 1.07", "Ru 1.31 -2.25 -0.04", "O 4.09 0.89 1.04", "Ru 4.01 -2.31 -0.16", "O 1.29 -3.93 1.07", "Ru -1.41 2.48 -0.08", "Ru -1.41 -2.29 -0.14", "Ru 4.01 2.49 -0.07", "O 1.30 5.49 1.09"]}}, "as_the_other_functionals_relaxed_it": {"rev-vdW-DF2": {"lattice_longer_by_percent": 0.5, "bond_from_its_B_to_Ru_ang": 2.18}, "vdW-DF2": {"lattice_longer_by_percent": 3.6, "binding": "Its B is bonded to 1 Ru of the surface; 2 of its Cl are each bonded to 1 Ru of the surface.", "bond_from_its_B_to_Ru_ang": 2.29}}, "orbital_levels_from_the_vacuum_eV": {"about": "An empty level within 1.2 eV of the vacuum is left out.", "r²SCAN+rVV10": {"free_adsorbate": {"highest_filled": -8.0, "lowest_empty": -2.4}}}, "runs_below": "They are those on the slab with its adsorbate, and any that ran out of memory. The references' had like inputs, and are left out with their warnings. The first steps were stopped after six on purpose, which the DFT code can call a failure.", "run_times": ["relaxations with a learned potential, and not DFT (72 atoms): 24 s on one shared H100.", "search for poses with the learned potential PET-MAD-S 1.6.0 and D3 (72 atoms): 423 s on 16 vCPUs (Intel Xeon).", "r²SCAN+rVV10 first steps from several poses in the DFT code, 5 runs (72 atoms): 311 to 786 s each on 8 vCPUs (AMD EPYC, Intel Xeon).", "r²SCAN+rVV10 relaxation, 2 runs (72 atoms): 264 to 581 s each on 8 vCPUs (AMD EPYC).", "r²SCAN+rVV10 forces at displaced structures, for vibrations, in the DFT code (72 atoms): 2,532 s on 8 vCPUs (AMD EPYC).", "r²SCAN+rVV10 single point, 2 runs (72 atoms): 471 to 1,105 s each on 8 vCPUs (Intel Xeon).", "rev-vdW-DF2 relaxation, 2 runs (72 atoms): 119 to 142 s each on 8 vCPUs (AMD EPYC).", "rev-vdW-DF2 single point, 2 runs (72 atoms): 121 to 130 s each on 8 vCPUs (AMD EPYC, Intel Xeon).", "vdW-DF2 relaxation, 2 runs (72 atoms): 165 to 175 s each on 8 vCPUs (AMD EPYC).", "vdW-DF2 single point, 2 runs (72 atoms): 91 to 210 s each on 8 vCPUs (AMD EPYC, Intel Xeon)."]}